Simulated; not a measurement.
{"formula": "Pd6SiBi2", "space_group": "Immm", "property": "Bader charges", "method": {"name": "r²SCAN, with Bader's analysis of the density", "program": "our DFT code", "known_error": "In our tests on over 100 crystals, our DFT code's and VASP's mean charges of an element differed by 0.01 e in the median, and by about 0.3 e at most, in perchlorates, where our DFT code's match a calculation with all the electrons."}, "notes": ["Sites are numbered by element in the order of the structure's list, and are given only where an element's atoms differ by 0.05 e or more.", "A Bader charge is not an oxidation state: in a salt it's usually smaller, and in an alloy it also counts how the atoms share the space.", "Our own script averages the atoms' charges, and gives any maximum of the density on a bond between two like atoms of a non-metal or metalloid to those atoms.", "Electrons between the atoms, as in an electride, count as an atom's unless the density has a maximum there.", "The values leave out spin–orbit coupling."], "structure": {"cell": {"a": 3.841, "b": 7.224, "c": 12.199}, "sites": [["Pd", "4g", 0, 0.1967, 0], ["Pd", "8l", 0, 0.2925, 0.3375], ["Si", "2b", 0, 0.5, 0.5], ["Bi", "4j", 0.5, 0, 0.3516]], "relaxed_in": "r²SCAN", "starting_structure": "a calculated one from the Alexandria database"}, "values": {"mean_charges_e": {"Pd": -0.34, "Si": 1.02, "Bi": 0.5}, "charges_of_unlike_sites_e": {"Pd1": -0.41, "Pd2": -0.3}, "mean_basin_volumes_Å3": {"Pd": 18.9, "Si": 10.0, "Bi": 23.0}}, "ground_state": {"method": "r²SCAN", "program": "our DFT code", "energy_above_hull_meV_per_atom": 91, "magnetic_order": "none"}, "run_times": {"this_property": ["Our DFT code, r²SCAN single point with Bader charges (9 atoms, 540 k-points): 43 s on 4 vCPUs (Intel Xeon)."]}}